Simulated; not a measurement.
{"formula": "La2ZnN2", "space_group": "I4/mmm", "property": "orbital make-up of the electronic states", "method": {"name": "r²SCAN, with Löwdin's projections of the states", "program": "our DFT code", "known_error": "In our tests on 61 crystals, our DFT code and VASP agreed within 0.05 eV on a centre and 1 point on a share nine times in ten, but another choice of orbitals often changes a share by 10 to 60% of itself, and typically moves a centre by 0.1 eV, or by 0.3 for an early metal's d and 0.7 for a metal's p."}, "notes": ["Our DFT code projects the states on free atoms' orbitals, made orthogonal by Löwdin's method, and our own script averages over energy, so counts and shares are approximate.", "A shell's centre is the mean energy of the middle 80% of its filled states, over all its element's atoms, and its marks are the means around their 10% and 90% points. Its count includes its share of the bonds, so a formally empty shell has one too.", "What a shell has below the lowest energy that is counted, as in the 2s bands of N, O and F, is left out, so its count can be short.", "In our tests against measurement (in arXiv:1505.05245 and arXiv:2007.11150), r²SCAN put the d states of Zn and Cd 1.6 to 3.2 eV too high.", "Energies are from the Fermi level, and states are counted down to −12 eV, or −17 for Zn 3d. A shell may have gaps between its marks, so its centre is a mean and needn't be a level. Weight in a distant band can pull a mark far out, and the centre too.", "Densities of states are of both spins, and are converged to about 5%, except beside narrow peaks and in dips. Those at the Fermi level are averaged over about 0.1 eV, so beside a steep edge they take in its tail.", "The rest of the states lies in shells that aren't named, such as most elements' outer s, or in no orbital, as between the atoms. Most metals' empty p shells aren't projected on, so their neighbours' counts and shares take in part of that weight.", "The d shell of La is wide enough to take in part of the neighbours' states, so its weight in the filled states and at the Fermi level can be too high.", "The f shell of La is empty in the free atom, so its count is mixed in from other states, and its weight in the filled states and at the Fermi level depends much on the projection."], "values": {"filled_shells": {"La 5d": {"electrons_per_atom": 1.8, "centre_eV": -2.55, "lower_mark_eV": -4.9, "upper_mark_eV": -0.3}, "La 4f": {"electrons_per_atom": 0.2, "centre_eV": -2.34, "lower_mark_eV": -4.3, "upper_mark_eV": -0.3}, "Zn 3d": {"electrons_per_atom": 9.9, "centre_eV": -7.69, "lower_mark_eV": -7.8, "upper_mark_eV": -7.6}, "N 2p": {"electrons_per_atom": 4.0, "centre_eV": -3.14, "lower_mark_eV": -4.7, "upper_mark_eV": -2.1}}, "states_at_the_fermi_level_per_eV_per_atom": 0.34, "mean_states_per_eV_per_atom_in_ranges_from_the_fermi_level": {"−1.5 to 0 eV": 0.26, "−0.3 to 0 eV": 0.39, "0 to 0.3 eV": 0.31, "0 to 1.5 eV": 0.35}, "shares_at_the_fermi_level_percent": {"La 5d": 53, "N 2p": 12, "La 4f": 9, "Zn 3d": 1, "the rest": 25}, "states_at_the_fermi_level_per_eV_per_atom_of_its_element": {"La 5d": 0.45, "La 4f": 0.078, "Zn 3d": 0.019, "N 2p": 0.11}}, "structure": {"cell": {"a": 3.773, "c": 12.681}, "sites": [["La", "4e", 0, 0, 0.349], ["Zn", "2a", 0, 0, 0], ["N", "4e", 0, 0, 0.1572]], "relaxed_in": "r²SCAN", "starting_structure": "a calculated one from the Alexandria database"}, "ground_state": {"method": "r²SCAN", "program": "our DFT code", "energy_above_hull_meV_per_atom": 121, "magnetic_order": "none"}, "notes_on_the_results": {"notes": ["Within 1.5 eV of the Fermi level the density of states, per eV and atom and averaged over about 0.1 eV, is highest (0.56) at +1.10 eV. Within 1.5 eV of the Fermi level it is lowest (0.041) at the lower end of that range."]}, "run_times": {"this_property": ["Our DFT code, r²SCAN single point with density of states (5 atoms, 10×10×10 k-mesh, 18×18×18 k-mesh for the density of states): 13 s on 16 vCPUs (AMD EPYC)."]}}